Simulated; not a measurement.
{"step": "HCOOH* → CHOH* + O*", "covered_by": "O*, 12 in the cell, or 10.7 a nm²", "face": "Mo(110)", "about": "Part of a network of reactions for the thermal atomic layer deposition of Mo on itself. The slab was cut from the crystal at rev-vdW-DF2's lattice (a = 3.149 Å), and is 6.7 Å thick, with its lowest 50% of atoms held. In rev-vdW-DF2's tests of this slab with Cl, CO and an adatom, a finer k-mesh than the energies' moved an energy of adsorption by up to 0.03 eV (1.5%), a wider cell (where the site was the same) by 0.02 eV (0.8%), and more held layers by 0.02 eV (0.9%), where the percentages are of those energies' mean size. ", "method": "Plane-wave PAW DFT in our DFT code. rev-vdW-DF2 made the structures and vibrations, from starts that learned potentials proposed, and r²SCAN+rVV10, optB88-vdW and RPBE are single points on those structures. optB88-vdW is close kin to rev-vdW-DF2, so their agreement shows little. RPBE has no dispersion, so it binds large fragments too weakly, to the slab and to each other. A star marks what is adsorbed. Energies are electronic, with no zero-point energy unless they say so. PET-MAD ran with D3 dispersion. The slab is Mo64, with its lowest 32 atoms held, in a cell of 1.12 nm² by 22.5 Å, with a dipole correction. Its k-mesh is 2×2 shifted for structures and 3×3 for energies, which are extrapolated from a Gaussian smearing of 0.2 eV. Each energy had a search for lower electronic states. rev-vdW-DF2's also tested for a magnet, and the other methods have spin only where it found one. In a bond or a structure the slab's atoms are marked (s) and the layer's (l), and z is from the slab's highest atom under the layer alone. Atoms count as bonded within 1.22 times the sum of their covalent radii plus 0.1 Å, and hollows of different stacking aren't told apart. Wavenumbers are with the slab held still, so by the reduced mass the stretch of a bond to one of its atoms is too low, by up to about half where that atom is much the lighter. The layer is held still too, so the stretch of a heavy atom's bond to one of its light atoms can be several times too low. The layer's copies are spectators, and whatever the equation names is added to them. Every structure has that same count, which stay whole on the slab but are arranged anew, and its energy is taken against the layer alone, as its own search arranged it, which needn't be the lowest way. What is added can squeeze the spectators into the rest of a small cell, which can cost more than on a wide face at this coverage. Only a metal atom that is added, bare or in a complex, may bond to spectators, and not if one of its ligands is their like. Any other bond to one counts as another species, and so as another step. Whether such a layer would form, or last at a process's temperature, isn't tested here. Each reactant and product is at its lowest found, in a cell of its own with the whole layer.", "the_layer_alone_in_rev-vdW-DF2": {"copies_by_their_bonds": {"O to 3 Mo": 11, "O to 4 Mo": 1}}, "search": "The learned potential PET-MAD began 18 scans and 40 guesses with the bonds half made, tried tops in 64 further arrangements of the spectators, and refined the lowest. Another search began from a low pose of HCOOH* that DFT had relaxed, and DFT also tried pulling that apart. DFT tried only the lowest few paths, and a lower one may exist. Moves between sites, of the spectators too, are taken to be faster than the step.", "known_errors": ["Against 15 barriers of small molecules on Ru, Rh, Ir and NiAl, derived from measurements (three are those of functionals that match molecular beams, one of them RPBE), the mean absolute error was 0.41 eV (46% of the mean size) in rev-vdW-DF2, 0.50 (55%) in r²SCAN+rVV10, 0.35 (39%) in optB88-vdW and 0.16 (18%) in RPBE. On average rev-vdW-DF2 put the 7 from the gas 0.56 eV (77%) too low, the 5 splittings on the surface 0.29 eV (31%) too low and the 3 recombinations 0.28 eV (22%) too high. In rev-vdW-DF2, 29 differences between them of over 0.2 eV (0.87 on average) were 58% off, and 86% had the right sign. So rev-vdW-DF2 missed our pass mark (0.2 eV and 25%, with differences under 50% off and 85% right in sign). RPBE met it. Trends between faces are barely tested. No measured case had a halogen, a precursor or a large ligand, or was on Mo or a silicide.", "That check is of clean faces. Among spectators only two values were checked, water's binding among O on Ru and CO's barrier to burning among O on Rh (with 0.44 of a layer, against the measured 0.5), and the mean absolute error was 0.18 eV (20% of the mean size) in rev-vdW-DF2, 0.33 (37%) in r²SCAN+rVV10, 0.18 (21%) in optB88-vdW and 0.27 (30%) in RPBE. These are too few for a pass.", "A lower arrangement may exist. A fragment that is no step's reactant has seldom had such a start.", "Of 161 random states and tops on covered faces, a search twice as long from another seed found one lower by over 0.1 eV for 29 (18%), by 1.12 eV at most, and only a higher one for 25. It found one for 1 of the 2 that had none.", "In 14 random cases with no spin in the narrower cells, VASP's r²SCAN+rVV10 gave the saddles' heights over their two ends within 0.008 eV of this program's on average (1.0% of their mean size), and 0.04 eV at worst."], "outcome": "The top is a saddle that was converged on DFT's forces, with a negative curvature along its mode. DFT relaxations from its two sides gave the structures before and after it. Those could stop at 0.05 eV/Å, so either may be a shelf and no true minimum.", "top_above_the_reactants_eV": {"covered": {"r²SCAN+rVV10": 1.23, "optB88-vdW": 1.15, "RPBE": 1.41}, "clean": {"rev-vdW-DF2": 0.38, "r²SCAN+rVV10": 0.4, "optB88-vdW": 0.36, "RPBE": 0.39}}, "top_above_the_free_molecule_eV": {"covered": {"r²SCAN+rVV10": -0.13, "RPBE": 1.26, "signs": "differ, but only by RPBE's"}, "clean": {"rev-vdW-DF2": -1.31, "r²SCAN+rVV10": -1.54, "optB88-vdW": -1.36, "RPBE": -0.28}}, "top_above_the_products_eV": {"covered": {"r²SCAN+rVV10": 2.36, "optB88-vdW": 2.06, "RPBE": 2.15}, "clean": {"rev-vdW-DF2": 1.51, "r²SCAN+rVV10": 1.61, "optB88-vdW": 1.46, "RPBE": 1.51}}, "reaction_energy_eV": {"covered": {"rev-vdW-DF2": -1.02, "optB88-vdW": -0.91, "RPBE": -0.74, "signs": "agree"}, "clean": {"r²SCAN+rVV10": -1.21, "optB88-vdW": -1.1, "RPBE": -1.12}}, "rise_of_the_top_from_the_clean_face_eV": {"r²SCAN+rVV10": 1.41, "optB88-vdW": 1.34, "RPBE": 1.54, "signs": "agree"}, "rates": {"about": "By transition-state theory, at kT/h over the highest in free energy of the top and the two sides, with no tunnelling, diffusion or count of equivalent paths. Where two fragments meet, a constant is per site, and is to be multiplied by both coverages. The adsorbate's atoms vibrate harmonically on a rigid slab, with imaginary modes and those under 50 cm⁻¹ raised to that, which understates the entropy of what is loosely bound. They leave out the layer's own vibrations and the entropy of its arrangements.", "°C": [200, 300, 400], "forward": {"rev-vdW-DF2_zero_point_change_to_the_top_eV": -0.04, "rev-vdW-DF2_prefactor_over_the_top_at_300_°C_per_s": "1.8e+12", "log10_rate_constant_per_s": {"rev-vdW-DF2": [0.5, 2.6, 4.1], "r²SCAN+rVV10": [-0.4, 1.8, 3.4], "optB88-vdW": [0.4, 2.5, 4.0], "RPBE": [-2.3, 0.2, 2.1], "range": [2.8, 2.4, 2.0], "range_without_RPBE": [0.9, 0.8, 0.7]}}, "backward": {"rev-vdW-DF2_zero_point_change_to_the_top_eV": 0.04, "rev-vdW-DF2_prefactor_over_the_top_at_300_°C_per_s": "9.0e+12", "log10_rate_constant_per_s": {"rev-vdW-DF2": [-10.5, -6.4, -3.5], "r²SCAN+rVV10": [-12.6, -8.2, -5.0], "optB88-vdW": [-9.4, -5.5, -2.8], "RPBE": [-10.4, -6.3, -3.5], "range": [3.2, 2.7, 2.2], "range_without_RPBE": [3.2, 2.7, 2.2]}}, "from_the_gas": {"about": "Of an ideal gas that is trapped at every collision, and then either leaves or takes this step, on 15 sites a nm². It assumes a free way to where the path begins, which may be a ready hole in the layer, so the real chance may be orders of magnitude lower.", "collisions_per_site_and_s_at_10_Pa": [12000.0, 11000.0, 10000.0], "log10_chance_per_collision_if_the_way_in_is_free": {"rev-vdW-DF2": [-5.5, -5.3, -5.2], "r²SCAN+rVV10": [-3.9, -4.1, -4.2], "optB88-vdW": [-5.1, -5.0, -4.9], "RPBE": [-18.7, -16.2, -14.5], "range": [14.8, 12.1, 10.3], "range_without_RPBE": [1.6, 1.2, 1.0]}}}, "in_rev-vdW-DF2": {"apart": {"HCOOH*": "O to 2 Mo", "CHOH*": "C to 3 Mo; O to 2 Mo", "O*": "O to 3 Mo"}, "along_the_path": {"before": {"eV_against_the_top_on_the_structures_mesh": -0.03, "parting_O1–C2_Å": 1.51, "bonded": "O to 3 Mo; C to 2 Mo"}, "top": {"eV_against_the_top_on_the_structures_mesh": 0.0, "parting_O1–C2_Å": 1.71, "bonded": "O to 3 Mo; C to 2 Mo"}, "after": {"eV_against_the_top_on_the_structures_mesh": -0.64, "parting_O1–C2_Å": 2.63, "bonded": "O to 3 Mo; C to 3 Mo; H to 1 Mo"}}, "at_the_top": {"bonds_to_the_slab_Å": {"O1–Mo(s)": [2.1, 2.13, 2.17], "C2–Mo(s)": [2.18, 2.69]}, "own_bonds_Å": {"O1–C2": 1.71, "C2–H3": 1.11, "C2–O4": 1.32, "O4–H5": 1.0}, "bader_charge_e": -0.78, "bader_charges_e": {"O1": -0.95, "C2": 0.56, "H3": 0.08, "O4": -1.09, "H5": 0.61}, "work_function_eV": {"the_layer_alone": 5.94, "with_it": 5.72}, "wavenumbers_cm-1": "202i 114 227 308 322 376 427 526 796 1042 1214 1243 1411 2918 3195", "to_the_nearest_spectators_Å": ["H5–O(l) 1.76", "H3–O(l) 2.66", "O1–O(l) 2.81"]}}, "doubts": ["The barrier to getting through the layer from the gas has no estimate here, and may be what limits this step.", "Some of these results are doubtful; see the notes after them."], "notes_on_the_results": {"doubts": ["In rev-vdW-DF2 1 of 5 starts of CHOH* on the clean face didn't stay as they were. The lowest of those became COH* + H*, 0.67 eV below the given state, which may be short-lived."]}, "run_times": ["a search for a fragment's layers with the learned potential PET-MAD (89 atoms): 1,288 s on 16 vCPUs (AMD EPYC).", "anneals by molecular dynamics, and relaxations with a learned potential, and not DFT (76 atoms): 125 s on one shared H100.", "relaxations with a learned potential, and not DFT (76 atoms): 2 s on one shared H100.", "rev-vdW-DF2 relaxation of a slab in our DFT code, 5 runs (76 atoms): 40 to 122 s each on 16 vCPUs (AMD EPYC, Intel Xeon).", "rev-vdW-DF2 single point on a slab in our DFT code, with a search for lower electronic states, 3 runs (76 to 81 atoms): 17 to 317 s each on 16 vCPUs (AMD EPYC).", "a search for a fragment's poses with the learned potential PET-MAD (69 atoms): 295 s on 16 vCPUs (AMD EPYC).", "a search for a step's saddles with the learned potential PET-MAD, 3 runs (69 to 81 atoms): 1,146 to 1,619 s each on 16 vCPUs (AMD EPYC, Intel Xeon).", "a search for a fragment's poses among spectators with the learned potential PET-MAD (81 atoms): 459 s on 16 vCPUs (Intel Xeon).", "rev-vdW-DF2 search for a saddle and its ends in our DFT code, with the learned potential PET-MAD choosing the steps, 3 runs (81 atoms): 425 to 875 s each on 16 vCPUs (AMD EPYC, Intel Xeon).", "r²SCAN+rVV10 single point on a slab in our DFT code, with a search for lower electronic states, 2 runs (76 to 81 atoms): 117 to 256 s each on 16 vCPUs (AMD EPYC).", "optB88-vdW single point on a slab in our DFT code, with a search for lower electronic states, 2 runs (76 to 81 atoms): 35 to 89 s each on 16 vCPUs (AMD EPYC).", "RPBE single point on a slab in our DFT code, with a search for lower electronic states, 2 runs (76 to 81 atoms): 31 to 131 s each on 16 vCPUs (AMD EPYC, Intel Xeon).", "rev-vdW-DF2 force constants of an adsorbate by finite differences in our DFT code (81 atoms): 508 s on 16 vCPUs (Intel Xeon)."]}